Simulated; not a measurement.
{"formula": "La2VIr3Ge4", "space_group": "P-4m2", "property": "magnetic moments under pressure", "method": {"name": "r²SCAN, from cells of slightly less and more volume with the shape and atoms relaxed, at 0 K", "program": "dft", "known_error": "In our tests of r²SCAN on three strongly magnetic metals, the net moment's fall with pressure was within 12% of the measured one in two of them, but three times too small in YFe₂, and in 29 crystals whose d ln m/d ln V was 1 or more, another meta-GGA found no magnetic order in half, and typically differed by a factor of two in the rest."}, "notes": ["The values leave out spin–orbit coupling.", "The remaining notes are on the crystal's structure and ground state.", "r²SCAN can give a metal moments that are too large, or that the real one lacks, and can choose the wrong order."], "structure": {"cell": {"a": 4.324, "c": 10.202}, "sites": [["La", "2g", 0, 0.5, 0.2558], ["V", "1a", 0, 0, 0], ["Ir", "1b", 0.5, 0.5, 0], ["Ir", "2g", 0, 0.5, 0.6226], ["Ge", "1c", 0.5, 0.5, 0.5], ["Ge", "1d", 0, 0, 0.5], ["Ge", "2g", 0, 0.5, 0.8676]], "relaxed_in": "r²SCAN", "starting_structure": "a calculated one from the Alexandria database"}, "values": {"log_moment_slope_with_log_volume": 0.82, "hydrostatic_bulk_modulus_GPa": 141}, "ground_state": {"method": "r²SCAN", "program": "dft", "energy_above_hull_meV_per_atom": 66, "magnetic_order": "antiferromagnetic"}, "notes_on_the_results": {"notes": ["With 2% less and more volume (steps of 0.02 in ln V), and the shape and atoms relaxed, in the same magnetic order, the pressure changes by +2.96 and −2.70 GPa, which is a bulk modulus of 141 GPa. Each 1% of volume changes a by 0.36% and c by 0.28%.", "The integral of the spin density's size, which is 0.33 μB per atom, changes by −1.68% when squeezed and by +1.59% when stretched, so d ln m/d ln V is 0.82."]}, "run_times": {"this_property": ["r²SCAN relaxation in a fixed cell, 8 runs (20 atoms, 240 k-points, spin-polarised): from 2.9 min (3 steps) to 7.2 min (4 steps) on 16 vCPUs (Intel Xeon), summing to 37 min."]}}